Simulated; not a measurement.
{"formula": "ScHf2Ru3", "space_group": "P-3m1", "property": "electric field gradients and quadrupole couplings", "method": {"name": "r²SCAN", "program": "dft", "known_error": "In our tests on 74 crystals, 83 quadrupole couplings of various elements lay typically 10% from the measured ones, and within 25% four times in five, though small ones can be far off."}, "notes": ["The gradients are for atoms at rest. Vzz is the tensor's principal value of largest size. A coupling is the size of eQVzz/h, for the isotope's tabulated quadrupole moment Q (Stone, IAEA, INDC(NDS)-0833, 2021). A site's number counts its element's sites in the structure's order.", "Spin–orbit coupling is left out, which can move the gradients at and beside Hf. In our tests it moved some heavy elements' by next to nothing, and Bi's in Bi₂Se₃ by over half."], "structure": {"cell": {"a": 4.549, "c": 11.14}, "sites": [["Sc", "2d", "1/3", "2/3", 0.1653], ["Hf", "1a", 0, 0, 0], ["Hf", "1b", 0, 0, 0.5], ["Hf", "2d", "1/3", "2/3", 0.6699], ["Ru", "2c", 0, 0, 0.2523], ["Ru", "2d", "1/3", "2/3", 0.4187], ["Ru", "2d", "1/3", "2/3", 0.9165]], "relaxed_in": "r²SCAN", "starting_structure": "a guess, made by putting other elements into another crystal's structure, and relaxing or resizing it with learned potentials"}, "values": {"sites": {"Sc": {"Vzz_1e21_V_per_m2": 0.05, "asymmetry": 0.0, "Vzz_axis": "along c (towards a neighbouring Ru)", "isotope": "45Sc", "quadrupole_coupling_size_MHz": 0.288, "highest_NQR_line_MHz": 0.062}, "Hf1": {"Vzz_1e21_V_per_m2": 1.56, "asymmetry": 0.0, "isotope": "177Hf", "quadrupole_coupling_size_MHz": 127, "highest_NQR_line_MHz": 27.3}, "Hf2": {"Vzz_1e21_V_per_m2": -0.66, "asymmetry": 0.0, "isotope": "177Hf", "quadrupole_coupling_size_MHz": 53.7, "highest_NQR_line_MHz": 11.5}, "Hf3": {"Vzz_1e21_V_per_m2": -0.76, "asymmetry": 0.0, "isotope": "177Hf", "quadrupole_coupling_size_MHz": 61.6, "highest_NQR_line_MHz": 13.2}, "Ru1": {"Vzz_1e21_V_per_m2": 0.25, "asymmetry": 0.0, "isotope": "101Ru", "quadrupole_coupling_size_MHz": 2.8, "highest_NQR_line_MHz": 0.84}, "Ru2": {"Vzz_1e21_V_per_m2": -0.38, "asymmetry": 0.0, "isotope": "101Ru", "quadrupole_coupling_size_MHz": 4.25, "highest_NQR_line_MHz": 1.27}, "Ru3": {"Vzz_1e21_V_per_m2": 0.25, "asymmetry": 0.0, "isotope": "101Ru", "quadrupole_coupling_size_MHz": 2.82, "highest_NQR_line_MHz": 0.846}}}, "ground_state": {"method": "r²SCAN", "program": "dft", "energy_above_hull_meV_per_atom": 0, "magnetic_order": "none"}, "notes_on_the_results": {"notes": ["At Hf1, Hf2, Hf3, Ru1, Ru2 and Ru3, a coarser mesh of k-points may change the gradient by up to a quarter, or by 0.04 × 10²¹ V/m² where it is small."]}, "run_times": {"this_property": ["r²SCAN single point with electric field gradients (12 atoms, 1,125 k-points): 22 s on 16 vCPUs (Intel Xeon).", "r²SCAN single point with electric field gradients (12 atoms, 605 k-points): 34 s on 4 vCPUs (AMD EPYC).", "Together these used 8.1 vCPU-minutes."]}}